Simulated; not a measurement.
{"formula": "Cd3PuO6", "space_group": "R-3", "property": "refractive index and optical absorption", "method": {"name": "r²SCAN by independent particles, moved to HSE06's gap, without excitons, local fields, phonons or spin–orbit coupling", "program": "dft", "known_error": "We have no test on magnets, and in our tests on 54 other crystals with direct gaps over 1.2 eV, it missed the refractive index measured below the gap by 3% on average."}, "notes": ["Spin–orbit coupling, which is left out, splits a partly filled f shell, and may change the gap and this spectrum markedly.", "The onsets share the error of HSE06's gap. We have no test on such magnets, and in our tests on four magnetic dioxides of actinides HSE06 missed the measured gap by 0.3 eV on average.", "Coordinates of k are in the reciprocal axes of the conventional cell.", "The remaining notes are on the crystal's structure and ground state.", "A partly filled 5f shell has several states in r²SCAN, and a calculation can end in one that is up to 0.1 eV per atom above the lowest, with another gap and another ranking of the magnetic orders.", "r²SCAN puts the filled 5f levels of plutonium too high and the empty ones too low, so the real gap may be much wider than r²SCAN's, as it was by 1.5 to 2 eV in our tests of three dioxides.", "With spin–orbit coupling a gap in r²SCAN is usually too narrow, so it needn't be nearer the real one than the gap without.", "r²SCAN can choose the wrong magnetic order, or give one to a crystal that really has none."], "caution": "Some of these results are doubtful; see the notes after them.", "structure": {"cell": {"a": 9.393, "c": 11.386}, "sites": [["Cd", "18f", 0.0349, 0.2595, 0.211], ["Pu", "3a", 0, 0, 0], ["Pu", "3b", 0, 0, 0.5], ["O", "18f", 0.0154, 0.1864, 0.8833], ["O", "18f", 0.0325, 0.192, 0.4017]], "relaxed_in": "r²SCAN", "starting_structure": "a calculated one from the Alexandria database"}, "values": {"refractive_index_at_long_wavelengths": 2.17, "electronic_permittivity": 4.71, "refractive_index_at_589_nm": 2.3, "refractive_index_at_589_nm_by_polarisation": {"across c": 2.3, "along c": 2.28}, "birefringence_at_long_wavelengths": 0.021, "birefringence_at_589_nm": 0.026, "abbe_number": null, "onset_of_direct_absorption_at_1_per_μm_eV": 2.58, "onset_above_band_gap_eV": 0.08, "onset_of_direct_absorption_at_10_per_μm_eV": 2.69, "direct_absorption_at_589_nm_per_μm": 0, "efficiency_of_an_ideal_solar_cell_0.5_μm_thick_by_direct_absorption_percent": 9.5}, "ground_state": {"method": "r²SCAN", "program": "dft", "energy_above_hull_meV_per_atom": 23, "magnetic_order": "ferromagnetic"}, "notes_on_the_results": {"notes": ["Every transition is moved up by 1.47 eV, which makes the least direct gap 2.52 eV, as in HSE06. The band gap in HSE06 is 2.50 eV, and without phonons nothing is absorbed between the two.", "The transition across r²SCAN's least direct gap, at the zone-boundary point k = (0.5, 0, 0.5), is forbidden or nearly so: its Kane energy 2|p|²/m is under 0.01 eV. The first transition at that point whose mean Kane energy is 1 eV or more lies 3.02 eV higher.", "The polarisations' onsets lie close together: their spread, from where one reaches 1 per μm to where all do, is 0.04 eV.", "Up to 10 eV, the mean ε₂, smoothed by 0.1 eV, has peaks of 1.1 at 2.7 eV, 3.5 at 3.8 eV, 5.5 at 6.2 eV and 3.5 at 8.5 eV.", "The mean index rises by 0.2261 from 656 to 486 nm, for an Abbe number of 5.7, which doesn't count, since the crystal absorbs at or near those wavelengths.", "Sunlight (AM1.5G) offers 6.2 mA/cm² above the band gap of 2.50 eV, of which a film 500 nm thick on a mirror, with no reflection at its front, absorbs 4.7. With only the radiative loss of a perfect absorber with that gap, a film's efficiency would be 9.5%. That is as uncertain as the absorption near the edge.", "The shift exceeds the gap that it corrects, so the strength of the absorption near the edge is uncertain. Where that absorption is strong, the index is uncertain too, even at long wavelengths. In a magnet one shift for all transitions is crude, and those within an ion's own shell, which colour many such crystals, are missing. With Pu, spin–orbit coupling could lower the edge by anything from almost nothing to about 1.2 eV, and no value from this spectrum is corrected for that. If p, d or f levels of Pu form a band edge, spin–orbit coupling mixes them, which can brighten a weak or forbidden transition, though not one that parity forbids. r²SCAN misplaces the f levels of Pu, so the transitions from or to them are unreliable.", "The remaining notes are on the crystal's structure and ground state.", "Another structure of this formula, one built by analogy in space group P2_1/c, lies 6 meV per atom below the crystal.", "The ground state's moments on plutonium are the spins alone, without the orbital moments that spin–orbit coupling brings. The real moments on plutonium, and their order, may be quite different, or they may vanish."]}, "run_times": {"this_property": ["HSE06 single point (20 atoms, 32 k-points, spin-polarised): 8.9 min on 16 vCPUs (Intel Xeon).", "PBEsol+U single point, 2 runs (20 atoms, 3×3×3 k-mesh, spin-polarised): 45 s to 3.1 min each on 4 vCPUs (Intel Xeon).", "PBEsol+U search for the lowest filling of the orbitals (20 atoms, 3×3×3 k-mesh, spin-polarised, light settings): 21 min on 4 vCPUs (Intel Xeon).", "HSE06 single point, with its SCF unconverged, 2 runs (20 atoms, 32 k-points, spin-polarised): 5.0 to 5.1 min each on 16 vCPUs (Intel Xeon).", "r²SCAN single point with independent-particle optics, 2 runs (20 atoms, 128 k-points, spin-polarised): 74 s (1 k-point for the optics, 51 empty bands) and 17 min (86 empty bands, k·p interpolation between the k-points) on 16 vCPUs (Intel Xeon).", "Together these used 11 vCPU-hours."]}}